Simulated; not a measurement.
{"formula": "Mg2InSbO6", "space_group": "R3", "property": "Seebeck coefficient against doping and temperature", "of": {"carriers": "electrons"}, "method": {"name": "Boltzmann equation at a constant relaxation time, on r²SCAN's bands with spin–orbit coupling", "program": "The DFT code and BoltzTraP2 26.3.1", "known_error": "In our only tests with gaps over 1 eV in r²SCAN, on three oxides and TiCoSb, whose gaps reach 2.2 eV, it fell short of all 14 measured coefficients, typically by a third."}, "notes": ["BoltzTraP2 interpolated the bands from 171 k-points that symmetry leaves distinct, and misses further points near the edges by about 1 meV.", "Each mass is that of one parabolic band with as many electrons and the same conductivity or Seebeck coefficient.", "The values without an axis are for grains of all orientations side by side.", "While one sign of carrier conducts, the coefficient depends on how the relaxation time changes with energy, and not on its length. The second set of values has scattering in proportion to the density of states, which in doped crystals missed measurements by more, nearly always falling short, and sometimes had the wrong sign.", "The highest power factor is sought among the dopings of 10¹⁷ to 10²¹ per cm³ that give the coefficient the carriers' own sign, and leave the Fermi level within 0.5 eV of the gap.", "Doping only moves the Fermi level in the static crystal's bands, which is crude at 10²¹ per cm³. Phonon drag and polarons are left out, and whether the crystal can be so doped or so heated isn't calculated.", "The remaining notes are on the crystal's structure and ground state.", "The gap in r²SCAN is typically 20 to 30% too narrow, by our tests."], "caution": "Some of these results are doubtful; see the notes after them.", "structure": {"cell": {"a": 5.248, "c": 14.098}, "sites": [["Mg", "3a", 0, 0, 0], ["Mg", "3a", 0, 0, 0.4945], ["In", "3a", 0, 0, 0.2109], ["Sb", "3a", 0, 0, 0.7011], ["O", "9b", 0.0105, 0.7154, 0.6064], ["O", "9b", 0.0281, 0.345, 0.7673]], "relaxed_in": "r²SCAN", "starting_structure": "a calculated one, made by putting other elements into a structure from the Materials Project or the Crystallography Open Database and relaxing it with the learned potential PET-OMat"}, "values": {"net_doping_per_cm3": [1e+18, 1e+19, 1e+20, 1e+21], "seebeck_coefficient_microvolt_per_K": {"300 K": [-352, -167, -48, null], "600 K": [-442, -249, -91, null], "900 K": [-496, -301, -128, null]}, "seebeck_coefficient_with_scattering_by_density_of_states_microvolt_per_K": {"300 K": [-302, -127, -27, null], "600 K": [-392, -202, -56, null], "900 K": [-444, -250, -85, null]}, "seebeck_coefficient_by_axis_microvolt_per_K": {"a": {"300 K": [-352, -167, -47, null], "600 K": [-442, -249, -91, null], "900 K": [-496, -301, -127, null]}, "c": {"300 K": [-352, -167, -48, null], "600 K": [-443, -249, -91, null], "900 K": [-497, -302, -128, null]}}, "conductivity_over_relaxation_time_1e18_per_ohm_m_s": {"300 K": [0.083, 0.82, 7.5, null], "600 K": [0.08, 0.79, 7.4, null], "900 K": [0.077, 0.76, 7.2, null]}, "conductivity_over_relaxation_time_by_axis_1e18_per_ohm_m_s": {"a": {"300 K": [0.082, 0.81, 7.4, null], "600 K": [0.079, 0.78, 7.2, null], "900 K": [0.076, 0.75, 7.1, null]}, "c": {"300 K": [0.085, 0.84, 7.7, null], "600 K": [0.082, 0.81, 7.6, null], "900 K": [0.079, 0.79, 7.4, null]}}, "fermi_level_above_the_conduction_band_bottom_eV": {"300 K": [-0.04, 0.04, 0.22, null], "600 K": [-0.13, 0.0, 0.21, null], "900 K": [-0.25, -0.07, 0.19, null]}, "conductivity_mass_in_electron_masses": {"300 K": [0.34, 0.34, 0.38, null], "600 K": [0.35, 0.36, 0.38, null], "900 K": [0.37, 0.37, 0.39, null]}, "seebeck_mass_in_electron_masses": {"300 K": [0.33, 0.33, 0.34, null], "600 K": [0.34, 0.34, 0.35, null], "900 K": [0.34, 0.34, 0.35, null]}, "highest_power_factor_over_relaxation_time_1e10_W_per_m_K2_s": {"300 K": 2.4, "600 K": 6.5, "900 K": 12}, "doping_at_that_power_factor_per_cm3": {"300 K": 2e+19, "600 K": 5e+19, "900 K": 9e+19}, "seebeck_coefficient_at_that_power_factor_microvolt_per_K": {"300 K": -130, "600 K": -135, "900 K": -135}, "gap_of_these_bands_eV": 3.08}, "ground_state": {"method": "r²SCAN", "program": "dft", "energy_above_hull_meV_per_atom": 0, "magnetic_order": "none"}, "notes_on_the_results": {"notes": ["The bands have a gap of 3.08 eV, against a gap of 3.08 eV without spin–orbit coupling.", "Within 0.3 eV of their bottom, the conduction bands have minima at Γ (one valley).", "A null Seebeck coefficient at one doping is where the Fermi level would lie over 0.5 eV beyond the gap, which wasn't calculated."]}, "run_times": {"this_property": ["r²SCAN+SOC single point with band energies, 3 runs (10 atoms, 98 k-points): from 11 s (bands at 28 k-points) to 34 s (bands at 115 k-points) on 16 vCPUs (Intel Xeon), summing to 63 s.", "BoltzTraP2, band interpolation and Boltzmann transport (10 atoms, 20 bands, 171 irreducible k-points): 13 s on 4 vCPUs (AMD EPYC).", "BoltzTraP2, band interpolation and search for valleys (10 atoms, 20 bands, 171 irreducible k-points): 5 s on 4 vCPUs (AMD EPYC).", "Together these used 18 vCPU-minutes."]}}